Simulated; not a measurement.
{"formula": "Sm2Mn3Sb4S12", "space_group": "P-1", "property": "effective masses", "method": {"name": "r²SCAN without spin–orbit coupling or phonons, as the bare bands' conductivity masses, averaged over each edge's carriers at 300 K", "program": "Our DFT code and BoltzTraP2 26.3.1", "known_error": "We have no test on magnets, whose masses depend strongly on the functional."}, "notes": ["A carrier's mass is the harmonic mean over directions.", "The distance to the next band is the least at one k-point, among the states within 0.1 eV of the edge.", "Spin–orbit coupling on its heavy atoms can change the masses markedly.", "Real 4f levels, which are left out, can lie within the gap, and then take the place of a band edge.", "The moments are held in their order, which a real crystal may have lost at 300 K. Another order, even of nearly the same energy, can halve or double a heavy mass.", "The remaining notes are on the crystal's structure and ground state.", "Sm is calculated as trivalent, with its 4f electrons held in the core, so their moment and levels are left out. Its PAW file is pslibrary's, regenerated with an added f projector that was set by agreement with VASP.", "Sm's empty 4f level may really lie below the conduction band, and narrow the gap.", "The ground state's values with spin–orbit coupling are our DFT code's without it, plus the changes that VASP finds in r²SCAN, since our DFT code can't add it with our PAW files that hold 4f electrons in the core.", "r²SCAN can choose the wrong magnetic order, or give one to a crystal that really has none."], "caution": "The crystal's structure or ground state is in some doubt; see the notes after the results.", "values": {"electron_mass_mₑ": 0.63, "electron_masses_by_direction_mₑ": {"at 7° from a": 0.46, "at 6° from [01−1]": 0.59, "at 17° from [111]": 1.1}, "electron_density_of_states_mass_mₑ": 0.86, "effective_density_of_conduction_states_at_300_K_per_cm3": 2e+19, "distance_to_the_next_conduction_band_of_its_spin_eV": 0.07, "hole_mass_mₑ": 2.1, "hole_masses_by_direction_mₑ": {"at 11° from [1−10]": 1.2, "at 4° from c": 2.0, "at 29° from the normal to the bc plane": 8.1}, "hole_density_of_states_mass_mₑ": 2.5, "effective_density_of_valence_states_at_300_K_per_cm3": 1e+20, "distance_to_the_next_valence_band_of_its_spin_eV": 0.12}, "structure": {"cell": {"a": 3.877, "b": 10.202, "c": 12.133, "alpha": 93.6, "beta": 98.51, "gamma": 100.7}, "sites": [["Sm", "2i", 0.1135, 0.3455, 0.8622], ["Mn", "1a", 0, 0, 0], ["Mn", "2i", 0.2229, 0.9937, 0.3822], ["Sb", "2i", 0.2829, 0.7349, 0.8201], ["Sb", "2i", 0.493, 0.3351, 0.5523], ["S", "2i", 0.0832, 0.4712, 0.6526], ["S", "2i", 0.1373, 0.0857, 0.1964], ["S", "2i", 0.187, 0.862, 0.544], ["S", "2i", 0.2677, 0.443, 0.1018], ["S", "2i", 0.4174, 0.8187, 0.024], ["S", "2i", 0.478, 0.1967, 0.7123]], "relaxed_in": "r²SCAN", "starting_structure": "a measured one from the Crystallography Open Database"}, "ground_state": {"method": "r²SCAN", "program": "our DFT code", "energy_above_hull_meV_per_atom": 13, "magnetic_order_without_4f_moments": "antiferromagnetic"}, "notes_on_the_results": {"notes": ["The magnetic cell is twice as large as the crystal's primitive cell. That folds the bands, so the next band can be the same one, brought from another wavevector.", "The remaining notes are on the crystal's structure and ground state.", "The crystal's relaxation began in space group C2/m with 21 atoms in the primitive cell, and didn't keep that symmetry.", "Without a U, the gap in r²SCAN of a compound with moments on an open d shell can be several times too narrow."]}, "run_times": {"this_property": ["Our DFT code, r²SCAN single point with band energies, 8 runs (42 atoms, 48 k-points, spin-polarised): from 40 s (bands at 2 k-points) to 4.9 min (bands at 246 k-points) on 16 vCPUs (AMD EPYC), summing to 28 min.", "BoltzTraP2, band interpolation and Boltzmann transport (42 atoms, 14 bands, 486 irreducible k-points): 6 s on 4 vCPUs (AMD EPYC).", "Together these used 7.4 vCPU-hours."]}}